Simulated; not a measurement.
{"formula": "KPd2F5", "space_group": "Pnma", "property": "electric field gradients and quadrupole couplings", "method": {"name": "r²SCAN", "program": "dft", "known_error": "In our tests on 74 crystals, none a known magnet or with a U, 83 quadrupole couplings lay typically 10% from the measured ones, but small ones can be far off, and in four salts with nearly degenerate d orbitals Fe's Mössbauer splittings were mostly 1.6 to 3 times too large."}, "notes": ["The gradients are for atoms at rest. Vzz is the tensor's principal value of largest size. A coupling is the size of eQVzz/h, for the isotope's tabulated quadrupole moment Q (Stone, IAEA, INDC(NDS)-0833, 2021). A site's number counts its element's sites in the structure's order.", "The gradients are those of the magnetic state, whose order, uneven filling of the orbitals or slight distortion can give a site a gradient or an asymmetry that the structure's symmetry forbids. Where it makes a site's atoms differ, the largest is given. An NQR line leaves out the hyperfine field of that order, which would split it.", "The remaining notes are on the crystal's structure and ground state.", "r²SCAN can choose the wrong magnetic order, or give one to a crystal that really has none."], "caution": "Some of these results are doubtful; see the notes after them.", "values": {"sites": {"K": {"Vzz_1e21_V_per_m2": -1.51, "asymmetry": 0.1, "Vzz_axis": "along b", "isotope": "39K", "quadrupole_coupling_size_MHz": 2.2, "highest_NQR_line_MHz": 1.1}, "Pd1": {"Vzz_1e21_V_per_m2": null}, "Pd2": {"Vzz_1e21_V_per_m2": null}, "F1": {"Vzz_1e21_V_per_m2": 8.29, "asymmetry": 0.87}, "F2": {"Vzz_1e21_V_per_m2": 12.2, "asymmetry": 0.73}, "F3": {"Vzz_1e21_V_per_m2": 14.5, "asymmetry": 0.55}}}, "structure": {"cell": {"a": 6.122, "b": 7.465, "c": 10.635}, "sites": [["K", "4c", 0.0146, 0.25, 0.3684], ["Pd", "4a", 0, 0, 0], ["Pd", "4c", 0.194, 0.25, 0.7145], ["F", "4c", 0.0464, 0.25, 0.099], ["F", "8d", 0.1838, 0.0674, 0.5808], ["F", "8d", 0.2101, 0.0562, 0.8405]], "relaxed_in": "r²SCAN", "starting_structure": "a calculated one from the Materials Project"}, "ground_state": {"method": "r²SCAN", "program": "dft", "energy_above_hull_meV_per_atom": 8, "magnetic_order": "antiferromagnetic"}, "notes_on_the_results": {"notes": ["In 10²¹ V/m², Vzz comes out as −3.37 (asymmetry 0.12) at Pd1 and −27.3 (asymmetry 0.01) at Pd2. That isn't given as a value, since it's what is left of large parts that cancel, on which our codes have disagreed.", "Where the asymmetry is near 1, Vzz's sign and axis say little.", "The remaining notes are on the crystal's structure and ground state.", "Without a U, the gap in r²SCAN of a compound with moments on an open d shell can be several times too narrow."]}, "run_times": {"this_property": ["r²SCAN single point with electric field gradients (32 atoms, 90 k-points, spin-polarised): 62 s on 16 vCPUs (AMD EPYC)."]}}